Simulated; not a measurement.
{"step": "NO* → N* + O*", "face": "IrAl(110)", "about": "Part of a network of reactions for the thermal atomic layer deposition of IrAl on itself. The slab was cut from the crystal at rev-vdW-DF2's lattice (a = 3.006 Å), and is 6.5 Å thick, with its lowest 50% of atoms held and Al and Ir outermost. In rev-vdW-DF2 it had the lowest surface energy, by only 1 to 3%, of 8 endings of 5 low-index faces that aren't polar, each in its smallest cell, at chemical potentials midway between those of the film's equilibria with its two neighbouring solids. In rev-vdW-DF2's tests of this slab with Cl, CO and an adatom, a finer k-mesh than the energies' moved an energy of adsorption by up to 0.04 eV (2.2%), a wider cell (where the site was the same) by 0.02 eV (1.0%), and more held layers by 0.08 eV (4.1%), where the percentages are of those energies' mean size.", "method": "Plane-wave PAW DFT in our DFT code. rev-vdW-DF2 made the structures and vibrations, from starts that learned potentials proposed, and r²SCAN+rVV10, optB88-vdW and RPBE are single points on those structures. optB88-vdW is close kin to rev-vdW-DF2, so their agreement shows little, and RPBE has no dispersion, so it binds large fragments too weakly. A star marks what is adsorbed. Each fragment is alone in its cell on a clean face, where a film that grows is crowded and rough. Energies are electronic, with no zero-point energy unless they say so. The slab is Al32Ir32, with its lowest 32 atoms held, in a cell of 1.02 nm² by 22.5 Å, with a dipole correction. Its k-mesh is 2×2 shifted for structures and 3×3 for energies, which are extrapolated from a Gaussian smearing of 0.2 eV. Each energy had a search for lower electronic states. rev-vdW-DF2's also tested for a magnet, and the other methods have spin only where it found one. Wavenumbers are with the slab held still, so by the reduced mass the stretch of a bond to one of its atoms is too low, by up to about half where that atom is much the lighter. Reactants and products are each at their lowest found, and apart, from runs that aren't among those timed here. Atoms count as bonded within 1.22 times the sum of their covalent radii plus 0.1 Å, and hollows of different stacking aren't told apart.", "search": "The learned potential PET-MAD began 18 scans and 40 guesses with the bonds half made, and refined the lowest, which it also tried at 24 other places. Another learned potential climbed from 32 copies of the lowest tops. DFT tried 1 of the lowest paths, and a lower one may exist. Moves between sites and conformers are taken to be faster than the step. One calculator jumped between all these structures, which is the likely cause of any warning on its trajectory's energy.", "known_errors": ["Against 15 barriers of small molecules on Ru, Rh, Ir and NiAl, derived from measurements (three are those of functionals that match molecular beams, one of them RPBE), the mean absolute error was 0.41 eV (46% of the mean size) in rev-vdW-DF2, 0.50 (55%) in r²SCAN+rVV10, 0.35 (39%) in optB88-vdW and 0.16 (18%) in RPBE. On average rev-vdW-DF2 put the 7 from the gas 0.56 eV (77%) too low, the 5 splittings on the surface 0.29 eV (31%) too low and the 3 recombinations 0.28 eV (22%) too high. In rev-vdW-DF2, 29 differences between them of over 0.2 eV (0.87 on average) were 58% off, and 86% had the right sign. So rev-vdW-DF2 missed our pass mark (0.2 eV and 25%, with differences under 50% off and 85% right in sign). RPBE met it. Trends between faces are barely tested. No measured case had a halogen, a precursor or a large ligand, or was on Mo or a silicide.", "A random 162 steps were searched again on PET-MAD alone, about three times as hard and from another seed. In rev-vdW-DF2 its top was over 0.1 eV lower (about 14% of a typical barrier) in 24, and that much higher in 11. Only 10 of the lower ones were converged saddles that lead to the products, and those were at most 0.5 eV lower.", "As a test of the program alone, VASP made r²SCAN+rVV10 single points on the same structures for 1099 steps of smaller fragments without spin. Its barriers differed from our DFT code's by a mean 0.004 eV (0.6% of their mean size), and by at most 0.03."], "outcome": "The top is a saddle that was converged on DFT's forces, with a negative curvature along its mode. DFT relaxations from its two sides gave the structures before and after it. Those could stop at 0.05 eV/Å, so either may be a shelf and no true minimum.", "top_above_the_reactants_eV": {"rev-vdW-DF2": 0.47, "r²SCAN+rVV10": 0.45, "optB88-vdW": 0.31, "RPBE": 0.94, "range": "0.63 eV, 116% of their mean size (0.16 eV without RPBE)"}, "reaction_energy_eV": {"rev-vdW-DF2": -1.67, "r²SCAN+rVV10": -1.84, "optB88-vdW": -1.93, "RPBE": -1.02, "range": "0.91 eV, 56% of their mean size (0.26 eV without RPBE)", "signs": "agree"}, "rates": {"about": "By transition-state theory, at kT/h over the highest in free energy of the top and the two sides, with no tunnelling, diffusion or count of equivalent paths. Where two fragments meet, a constant is per site, and is to be multiplied by both coverages. The adsorbate's atoms vibrate harmonically on a rigid slab, with imaginary modes and those under 50 cm⁻¹ raised to that, which understates the entropy of what is loosely bound.", "°C": [200, 300, 400], "forward": {"rev-vdW-DF2_zero_point_change_to_the_top_eV": -0.06, "rev-vdW-DF2_prefactor_over_the_top_at_300_°C_per_s": "6.2e+11", "log10_rate_constant_per_s": {"rev-vdW-DF2": [7.5, 8.3, 8.8], "r²SCAN+rVV10": [7.7, 8.4, 8.9], "optB88-vdW": [9.1, 9.6, 9.9], "RPBE": [2.4, 4.1, 5.2], "range": [6.7, 5.5, 4.7], "range_without_RPBE": [1.6, 1.3, 1.1]}}, "backward": {"rev-vdW-DF2_zero_point_change_to_the_top_eV": -0.02, "rev-vdW-DF2_prefactor_over_the_top_at_300_°C_per_s": "6.0e+12", "log10_rate_constant_per_s": {"rev-vdW-DF2": [-9.8, -5.9, -3.1], "r²SCAN+rVV10": [-11.4, -7.2, -4.2], "optB88-vdW": [-10.9, -6.8, -3.8], "RPBE": [-8.0, -4.3, -1.8], "range": [3.4, 2.9, 2.4], "range_without_RPBE": [1.6, 1.3, 1.1]}}}, "in_rev-vdW-DF2": {"apart": {"NO*": "N to 1 Ir", "N*": "N to 2 Al and 2 Ir", "O*": "O to 2 Al and 1 Ir"}, "along_the_path": {"before": {"eV_against_the_top_on_the_structures_mesh": -0.15, "parting_N1–O2_Å": 1.46, "bonded": "N to 2 Al and 1 Ir; O to 1 Al and 1 Ir"}, "top": {"eV_against_the_top_on_the_structures_mesh": 0.0, "parting_N1–O2_Å": 1.85, "bonded": "N to 1 Al and 1 Ir; O to 1 Al and 1 Ir"}, "after": {"eV_against_the_top_on_the_structures_mesh": -1.99, "parting_N1–O2_Å": 2.81, "bonded": "N to 1 Al and 2 Ir; O to 2 Al and 1 Ir"}}, "at_the_top": {"bonds_to_the_slab_Å": {"N1–Al(s)": [1.87], "N1–Ir(s)": [1.9], "O2–Al(s)": [1.79], "O2–Ir(s)": [2.12]}, "bader_charge_e": -1.88, "bader_charges_e": {"N1": -0.89, "O2": -0.99}, "work_function_eV": {"clean": 5.22, "with_it": 5.45}, "d_band_centre_of_the_bonded_atoms_when_clean_eV": -1.69, "largest_move_of_a_slab_atom_Å": 0.31, "wavenumbers_cm-1": "260i 215 363 479 521 591", "structure_Å": "N1 0.00 0.00 1.09; O2 0.59 -1.75 1.22; Al(s) 1.47 0.49 0.05; Ir(s) -1.37 0.37 -0.16; Al(s) -0.68 -2.27 0.07; Ir(s) 2.09 -2.21 -0.22"}}, "run_times": ["a search for a fragment's poses with the learned potential PET-MAD (66 atoms): 116 s on 16 vCPUs (Intel Xeon).", "a search for a step's saddles with the learned potential PET-MAD (66 atoms): 511 s on 16 vCPUs (AMD EPYC).", "rev-vdW-DF2 search for a saddle and its ends in our DFT code, with the learned potential PET-MAD choosing the steps (66 atoms): 233 s on 16 vCPUs (AMD EPYC).", "rev-vdW-DF2 relaxation of a slab in our DFT code (64 atoms): 18 s on 16 vCPUs (AMD EPYC).", "rev-vdW-DF2 single point on a slab in our DFT code, with a search for lower electronic states, 3 runs (64 to 66 atoms): 18 to 193 s each on 16 vCPUs (AMD EPYC, Intel Xeon).", "r²SCAN+rVV10 single point on a slab in our DFT code, with a search for lower electronic states, 2 runs (64 to 66 atoms): 67 to 73 s each on 16 vCPUs (AMD EPYC).", "optB88-vdW single point on a slab in our DFT code, with a search for lower electronic states, 2 runs (64 to 66 atoms): 24 s each on 16 vCPUs (AMD EPYC).", "RPBE single point on a slab in our DFT code, with a search for lower electronic states, 2 runs (64 to 66 atoms): 18 to 24 s each on 16 vCPUs (AMD EPYC).", "searches for saddles and their ends with a learned potential, and not DFT (66 atoms): 5 s on one shared H100.", "rev-vdW-DF2 force constants of an adsorbate by finite differences in our DFT code (66 atoms): 101 s on 16 vCPUs (AMD EPYC)."]}